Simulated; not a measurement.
{"step": "cyclo[C(CH3)(SiH3)CHCHCHCH]* → (MeCp)* + SiH3*", "abbreviations": {"MeCp": "methylcyclopentadienyl, C6H7"}, "face": "ZrSi₂(021)", "about": "Part of a network of reactions for the thermal atomic layer deposition of ZrSi2 on itself. The slab was cut from the crystal at rev-vdW-DF2's lattice (a = 3.698, b = 14.789, c = 3.674 Å), and is 8.9 Å thick, with its lowest 56% of atoms held and Si outermost. In rev-vdW-DF2 it had the lowest surface energy, by only 2.8%, of 36 endings of 9 low-index faces that aren't polar, each in its smallest cell, at chemical potentials midway between those of the film's equilibria with its two neighbouring solids. In rev-vdW-DF2's tests of this slab with Cl, CO and an adatom, a finer k-mesh than the energies' moved an energy of adsorption by up to 0.02 eV (1.3%), a wider cell (where the site was the same) by 0.03 eV (2.3%), and more held layers by 0.10 eV (7.1%), where the percentages are of those energies' mean size. By rev-vdW-DF2's static energies this ending would take up more Si even at the film's Si-poor limit, so a lone fragment here binds to a face that would probably be partly covered.", "method": "Plane-wave PAW DFT in our DFT code. rev-vdW-DF2 made the structures and vibrations, from starts that learned potentials proposed, and r²SCAN+rVV10, optB88-vdW and RPBE are single points on those structures. optB88-vdW is close kin to rev-vdW-DF2, so their agreement shows little, and RPBE has no dispersion, so it binds large fragments too weakly. A star marks what is adsorbed. Each fragment is alone in its cell on a clean face, where a film that grows is crowded and rough. Energies are electronic, with no zero-point energy unless they say so. The slab is Zr18Si36, with its lowest 30 atoms held, in a cell of 0.92 nm² by 27.5 Å, with a dipole correction. Its k-mesh is 2×2 shifted for structures and 3×3 for energies, which are extrapolated from a Gaussian smearing of 0.2 eV. Each energy had a search for lower electronic states. rev-vdW-DF2's also tested for a magnet, and the other methods have spin only where it found one. Wavenumbers are with the slab held still, so by the reduced mass the stretch of a bond to one of its atoms is too low, by up to about half where that atom is much the lighter. Reactants and products are each at their lowest found, and apart, from runs that aren't among those timed here. For a metal complex that any cycle doses, a whole silane, H2, O2, O3 and N2O, that is only among the forms in which it lands from the gas. Free molecules and solids were relaxed in rev-vdW-DF2 too, in cells and meshes of their own, and each method has one cutoff for them and the slab. Atoms count as bonded within 1.22 times the sum of their covalent radii plus 0.1 Å, and hollows of different stacking aren't told apart.", "search": "The learned potential PET-MAD began 18 scans and 40 guesses with the bonds half made, and refined the lowest, which it also tried at 24 other places. Another learned potential climbed from 32 copies of the lowest tops. DFT tried 3 of the lowest paths, and a lower one may exist. Moves between sites and conformers are taken to be faster than the step. One calculator jumped between all these structures, which is the likely cause of any warning on its trajectory's energy.", "known_errors": ["Against 15 barriers of small molecules on Ru, Rh, Ir and NiAl, derived from measurements (three are those of functionals that match molecular beams, one of them RPBE), the mean absolute error was 0.41 eV (46% of the mean size) in rev-vdW-DF2, 0.50 (55%) in r²SCAN+rVV10, 0.35 (39%) in optB88-vdW and 0.16 (18%) in RPBE. On average rev-vdW-DF2 put the 7 from the gas 0.56 eV (77%) too low, the 5 splittings on the surface 0.29 eV (31%) too low and the 3 recombinations 0.28 eV (22%) too high. In rev-vdW-DF2, 29 differences between them of over 0.2 eV (0.87 on average) were 58% off, and 86% had the right sign. So rev-vdW-DF2 missed our pass mark (0.2 eV and 25%, with differences under 50% off and 85% right in sign). RPBE met it. Trends between faces are barely tested. No measured case had a halogen, a precursor or a large ligand, or was on Mo or a silicide.", "A random 162 steps were searched again on PET-MAD alone, about three times as hard and from another seed. In rev-vdW-DF2 its top was over 0.1 eV lower (about 14% of a typical barrier) in 24, and that much higher in 11. Only 10 of the lower ones were converged saddles that lead to the products, and those were at most 0.5 eV lower.", "As a test of the program alone, VASP made r²SCAN+rVV10 single points on the same structures for 1099 steps of smaller fragments without spin. Its barriers differed from our DFT code's by a mean 0.004 eV (0.6% of their mean size), and by at most 0.03."], "outcome": "The top is a saddle that was converged on DFT's forces, with a negative curvature along its mode. DFT relaxations from its two sides gave the structures before and after it. Those could stop at 0.05 eV/Å, so either may be a shelf and no true minimum.", "top_above_the_free_molecule_eV": {"rev-vdW-DF2": -0.77, "r²SCAN+rVV10": -0.83, "RPBE": 0.94, "signs": "differ, but only by RPBE's"}, "in_rev-vdW-DF2": {"apart": {"cyclo[C(CH3)(SiH3)CHCHCHCH]*": "Si to 1 Si and 2 Zr; H to 1 Zr (×3); C to 1 Si; C to 1 Si and 1 Zr", "(MeCp)*": "C to 1 Zr; C to 1 Si", "SiH3*": "Si to 1 Si and 1 Zr; H to 1 Zr"}, "along_the_path": {"before": {"eV_against_the_top_on_the_structures_mesh": -0.53, "parting_C5–Si6_Å": 1.96, "bonded": "Si to 1 Si and 2 Zr; H to 1 Zr (×3); C to 1 Si; C to 1 Si and 1 Zr"}, "top": {"eV_against_the_top_on_the_structures_mesh": 0.0, "parting_C5–Si6_Å": 2.41, "bonded": "Si to 1 Si and 2 Zr; H to 1 Zr (×3); C to 1 Si (×2); C to 1 Si and 1 Zr"}, "after": {"eV_against_the_top_on_the_structures_mesh": -0.23, "parting_C5–Si6_Å": 2.98, "bonded": "Si to 1 Si and 2 Zr; H to 1 Zr (×3); C to 1 Si (×2); C to 1 Si and 1 Zr"}}, "at_the_top": {"bonds_to_the_slab_Å": {"Si6–Si(s)": [2.38], "Si6–Zr(s)": [2.81, 2.83], "H8–Zr(s)": [2.05], "H9–Zr(s)": [2.02], "C10–Si(s)": [2.0], "C12–Si(s)": [2.15], "C12–Zr(s)": [2.47], "H13–Zr(s)": [2.29], "C14–Si(s)": [2.15]}, "own_bonds_Å": {"C1–C5": 1.5, "C5–Si6": 2.41, "Si6–H7": 1.5, "Si6–H8": 1.63, "Si6–H9": 1.65, "C5–C10": 1.5, "C10–C12": 1.52, "C12–C14": 1.49, "C5–C16": 1.4, "C14–C16": 1.42}, "bader_charge_e": -1.47, "bader_charges_e": {"C1": 0.03, "C5": -0.15, "Si6": 1.55, "C10": -0.5, "C12": -0.47, "C14": -0.29, "C16": -0.02}, "work_function_eV": {"clean": 4.95, "with_it": 3.87}, "d_band_centre_of_the_bonded_atoms_when_clean_eV": 1.3, "largest_move_of_a_slab_atom_Å": 0.3, "wavenumbers_cm-1": "248i 103 139 155 168 171 206 219 248 309 335 368 420 461 509 592 613 685 697 724 773 842 851 874 939 953 972 996 1010 1038 1135 1153 1215 1240 1252 1276 1322 1330 1361 1387 1420 1427 1465 2112 2718 2864 2922 2968 3026 3075 3096"}}, "notes": ["In RPBE the reactant lies above the free molecule at this structure, so that method's rates here mean little."], "run_times": ["a search for a fragment's poses with the learned potential PET-MAD (71 atoms): 1,069 s on 16 vCPUs (Intel Xeon).", "a search for a step's saddles with the learned potential PET-MAD (71 atoms): 831 s on 16 vCPUs (AMD EPYC).", "rev-vdW-DF2 search for a saddle and its ends in our DFT code, with the learned potential PET-MAD choosing the steps, 2 runs (71 atoms): 318 to 579 s each on 16 vCPUs (AMD EPYC, Intel Xeon).", "rev-vdW-DF2 relaxation of a slab in our DFT code (54 atoms): 18 s on 16 vCPUs (AMD EPYC).", "rev-vdW-DF2 single point on a slab in our DFT code, with a search for lower electronic states, 3 runs (54 to 71 atoms): 10 to 427 s each on 16 vCPUs (AMD EPYC, Intel Xeon).", "r²SCAN+rVV10 single point on a slab in our DFT code, with a search for lower electronic states, 2 runs (54 to 71 atoms): 124 to 227 s each on 16 vCPUs (Intel Xeon).", "optB88-vdW single point on a slab in our DFT code, with a search for lower electronic states, 2 runs (54 to 71 atoms): 60 to 75 s each on 16 vCPUs (Intel Xeon).", "RPBE single point on a slab in our DFT code, with a search for lower electronic states, 2 runs (54 to 71 atoms): 42 to 62 s each on 16 vCPUs (Intel Xeon).", "searches for saddles and their ends with a learned potential, and not DFT (71 atoms): 24 s on one shared H100.", "rev-vdW-DF2 force constants of an adsorbate by finite differences in our DFT code, 3 runs (71 atoms): 231 to 446 s each on 16 vCPUs (AMD EPYC, Intel Xeon)."]}